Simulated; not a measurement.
{"formula": "Na3Y3(BO3)4", "space_group": "P6_3mc", "property": "effective masses", "method": {"name": "r²SCAN without spin–orbit coupling or phonons, as the bare bands' conductivity masses, averaged over each edge's carriers at 300 K", "program": "The DFT code and BoltzTraP2 26.3.1", "known_error": "In our tests against HSE06 with spin–orbit coupling, r²SCAN's mean masses were 8% off for the electrons of 12 semiconductors and 13% off for the holes of nine, which were mostly too light."}, "notes": ["A carrier's mass is the harmonic mean over directions.", "The distance to the next band is the least at one k-point, among the states within 0.1 eV of the edge.", "The remaining notes are on the crystal's structure and ground state.", "The gap in r²SCAN is typically 20 to 30% too narrow, by our tests."], "values": {"electron_mass_mₑ": 0.81, "electron_density_of_states_mass_mₑ": 0.79, "effective_density_of_conduction_states_at_300_K_per_cm3": 1.8e+19, "conduction_bottom_at": "Γ", "distance_to_the_next_conduction_band_eV": 1.66, "hole_mass_mₑ": 2.2, "hole_masses_by_direction_mₑ": {"in the ab plane": 1.8, "along c": 4.0}, "hole_density_of_states_mass_mₑ": 2.2, "effective_density_of_valence_states_at_300_K_per_cm3": 8.2e+19, "valence_top_at": "Γ", "distance_to_the_next_valence_band_eV": 0.17}, "structure": {"cell": {"a": 10.187, "c": 6.68}, "sites": [["Na", "6c", 0.1774, 0.8226, 0], ["Y", "6c", 0.4768, 0.5232, 0.3114], ["B", "2b", "1/3", "2/3", 0.9837], ["B", "6c", 0.2018, 0.7982, 0.5319], ["O", "6c", 0.2295, 0.7705, 0.3381], ["O", "6c", 0.4117, 0.5883, 0.986], ["O", "12d", 0.0696, 0.3796, 0.6184]], "relaxed_in": "r²SCAN", "starting_structure": "a measured one from the Crystallography Open Database"}, "ground_state": {"method": "r²SCAN", "program": "dft", "energy_above_hull_meV_per_atom": 12, "magnetic_order": "none"}, "run_times": {"this_property": ["r²SCAN single point with band energies, 5 runs (44 atoms, 36 k-points): from 17 s (bands at 16 k-points) to 3.3 min (bands at 320 k-points) on 16 vCPUs (AMD EPYC), summing to 8.0 min.", "BoltzTraP2, band interpolation and Boltzmann transport (44 atoms, 3 bands, 103 irreducible k-points): 2 s on 4 vCPUs (AMD EPYC).", "Together these used 2.1 vCPU-hours."]}}